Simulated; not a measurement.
{"formula": "BaMo2O4(PO4)2", "space_group": "P2_1/c", "property": "dielectric response", "method": {"name": "r²SCAN perturbation theory, at 0 K", "program": "dft", "known_error": "In our tests against measurements, in r²SCAN, electronic permittivities under 5, in transition metals' compounds, were typically 10% off (4 crystals), and static ones under 20 were 4% off (85, mostly measured at room temperature)."}, "notes": ["The indices and the reflectance, at normal incidence, hold well below the gap and above the vibrations, and the polarisability is by Clausius and Mossotti's relation. A single permittivity is a mean over directions, and the single index and the reflectance follow from the mean electronic permittivity. The principal indices are listed lowest first, and the birefringence is their spread.", "Tensors have x along a and y in the plane of a and b, and a Born tensor is that of the atom at its site's listed position, with a row for each direction of the field. An element's sites are numbered in the structure's order.", "The listed frequencies are harmonic, at Γ and transverse, with each degenerate set given once. Stability away from Γ wasn't calculated.", "The remaining notes are on the crystal's structure and ground state.", "In a wide-gap oxide of Ti, V, Nb, Ta, Mo or W, the gap in r²SCAN is typically 0 to 15% below the measured edge of absorption, by our tests."], "structure": {"cell": {"a": 6.396, "b": 7.174, "c": 10.045, "beta": 95.04}, "sites": [["Ba", "2a", 0, 0, 0], ["Mo", "4e", 0.273, 0.0324, 0.6745], ["P", "4e", 0.2356, 0.0554, 0.344], ["O", "4e", 0.0437, 0.5745, 0.8156], ["O", "4e", 0.2197, 0.1644, 0.4731], ["O", "4e", 0.231, 0.6808, 0.1016], ["O", "4e", 0.2499, 0.1784, 0.2203], ["O", "4e", 0.3155, 0.5226, 0.3394], ["O", "4e", 0.4335, 0.5709, 0.857]], "relaxed_in": "r²SCAN", "starting_structure": "a measured one from the Crystallography Open Database"}, "values": {"static_permittivity": 11.3, "electronic_permittivity": 3.4, "ionic_permittivity": 7.9, "refractive_index": 1.84, "principal_refractive_indices": [1.778, 1.843, 1.911], "birefringence": 0.133, "reflectance_below_the_gap": 0.088, "electronic_polarisability_Å3_per_formula_unit": 24.4, "static_permittivity_tensor": [[13.2, 0, -0.1], [0, 8.85, 0], [-0.1, 0, 11.9]], "electronic_permittivity_tensor": [[3.63, 0, -0.07], [0, 3.16, 0], [-0.07, 0, 3.42]], "born_charges_e": [{"site": "Ba", "mean": 2.99, "tensor": [[2.48, 0.13, -0.1], [0.09, 3.29, 0.05], [-0.49, -0.19, 3.21]]}, {"site": "Mo", "mean": 5.28, "tensor": [[6.26, 0.29, -0.57], [0.04, 4.34, 0.6], [0.12, 0.71, 5.22]]}, {"site": "P", "mean": 4.27, "tensor": [[5.48, -0.34, 0.35], [0.28, 3.18, -1.11], [-0.34, 0.14, 4.16]]}, {"site": "O1", "mean": -2.09, "tensor": [[-3.81, 0.6, -0.16], [0.65, -1.3, 0.02], [-0.1, 0.11, -1.16]]}, {"site": "O2", "mean": -1.96, "tensor": [[-1.42, 0.35, 0.13], [0.14, -1.34, 0.28], [0.15, -0.08, -3.12]]}, {"site": "O3", "mean": -1.32, "tensor": [[-0.86, 0.38, -0.1], [0.4, -2.01, 0.71], [-0.25, 0.95, -1.1]]}, {"site": "O4", "mean": -2.08, "tensor": [[-1.32, -0.05, -0.09], [-0.36, -2.87, 1.22], [0.09, 1.06, -2.04]]}, {"site": "O5", "mean": -1.38, "tensor": [[-1.01, -0.02, 0.26], [-0.02, -0.54, -0.12], [0.3, -0.25, -2.59]]}, {"site": "O6", "mean": -2.21, "tensor": [[-4.55, -0.64, 0.24], [-0.61, -1.1, -0.13], [0.27, 0.02, -0.98]]}], "infrared_active_frequencies_cm-1": [55, 56, 69, 77, 85, 97, 100, 132, 137, 142, 164, 166, 197, 206, 216, 227, 229, 258, 263, 264, 278, 289, 301, 317, 318, 387, 390, 390, 395, 429, 430, 458, 469, 544, 555, 567, 575, 629, 642, 905, 917, 925, 929, 951, 952, 983, 987, 994, 1043, 1105, 1133], "permittivity_that_each_adds": [0.03, 0.33, 0.35, 1.05, 0.09, 0.72, 0.23, 0.02, 0.01, 0.18, 0.08, 0.0, 0.07, 0.1, 0.0, 0.46, 0.0, 1.22, 0.2, 0.87, 0.03, 0.0, 0.19, 0.0, 0.0, 0.09, 0.0, 0.11, 0.06, 0.01, 0.28, 0.05, 0.03, 0.0, 0.02, 0.03, 0.02, 0.04, 0.03, 0.15, 0.07, 0.2, 0.01, 0.21, 0.02, 0.1, 0.0, 0.01, 0.12, 0.0, 0.0], "other_optical_frequencies_cm-1": [76, 86, 93, 116, 125, 142, 162, 163, 173, 176, 193, 196, 219, 229, 242, 249, 268, 278, 289, 292, 299, 305, 386, 392, 405, 411, 441, 443, 480, 496, 549, 561, 576, 580, 622, 628, 903, 918, 939, 946, 957, 965, 978, 988, 1017, 1028, 1051, 1127], "highest_polar_longitudinal_frequency_cm-1": 1137}, "ground_state": {"method": "r²SCAN", "program": "dft", "energy_above_hull_meV_per_atom": 0, "magnetic_order": "none"}, "notes_on_the_results": {"notes": ["Of the 7.90 that the ions add to the mean permittivity, 1.22 comes from the vibration at 258 cm⁻¹ (kinetic energy 63% O and 27% Mo), 1.05 from that at 77 cm⁻¹ (75% Ba and 16% O) and 0.87 from that at 264 cm⁻¹ (65% O, 20% Mo and 15% P). The lowest vibration that adds 0.1 or more is at 56 cm⁻¹ (72% Ba and 19% O), and adds 0.33. The polar vibrations' mean frequency, weighted by what each adds and taken over inverse squares, is 121 cm⁻¹.", "The lowest optical vibration's kinetic energy is 34% Mo, 32% Ba and 30% O, and the highest one's 63% O and 37% P.", "The structure's symmetry forbids piezoelectricity."]}, "run_times": {"this_property": ["r²SCAN DFPT Γ-point phonons, permittivity and Born charges with their ground state (34 atoms, 24 k-points, further k-points of its own for the field's response): 1.9 min on 16 vCPUs (AMD EPYC)."]}}